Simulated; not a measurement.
{"material": "amorphous SiO₂/largely crystalline HfO₂ with an oxide layer of 50% La and 50% Zr", "family": "dipole layers between amorphous silica and largely crystalline hafnia", "design": {"dopant": "Zr", "codopant": "La", "share": 50}, "added_cations_1e14_per_cm2": {"La": 3.63, "Zr": 3.63}, "method": "Learned potentials made this structure. NEP89 quenched the two films, and PET-MAD relaxed them, and then, with every mass set to 25 u, melted the middle of the stack at 5000 K, held it at 3200 K for 4.5 ps, cooled it to 1400 K in 9 ps and then to 100 K, and relaxed it. r²SCAN at 500 eV (PAW, Γ point, dipole correction) then relaxed it for up to 12 steps, towards 0.12 eV/Å. Atoms tagged 0 stayed where the potentials put them, and those tagged 2 moved as one body. The undoped stacks' and crystalline oxides' values were calculated beforehand in the DFT code, with the same PAW files. A threshold shift is the vacuum step of a blank, which is the same stack with a layer of HfO₂, less this stack's.", "check_against_measurements": "This method missed its check: for six elements, differences between mean shifts were 0.32 V off, where 0.25 was allowed and predicting no change gives 0.44. That supports a large change's direction, and not its size. The other quantities are unchecked. No measured shift was compared for Zr.", "limits": "There is no silicon channel, gate metal or fixed charge, and the layer was put at the interface by hand. The potentials have no explicit long-range electrostatics. PET-MAD's energies favour large dipoles more than r²SCAN's do, so it probably exaggerates differences between layers. The slab's free faces can set its gap. The melt's height is fixed by an assumed volume for each oxide, which the added thickness mostly repeats.", "note": "This is one small glass. Its step scatters from glass to glass by 0.6 to 1.2 V, depending on the layer, so only the mean of many is a prediction. A state's shares are as the DFT code divides it among the atoms, and another division would give other shares.", "zero_of_the_shifts": "The blank only adds HfO₂ to HfO₂, which should shift nothing, yet its vacuum step lies 0.26 ± 0.05 V from that of the stack with no layer, for an unknown cause. So the zero of these shifts is unsure by about that much, and those from the blank were mostly more negative than the measured ones.", "threshold_shift_of_all_cells_V": {"mean": -0.437, "standard_error": 0.067, "cells": 128, "mean_from_the_stack_with_no_layer": -0.173}, "r2SCAN": {"vacuum_step_hafnia_less_silica_eV": -0.603, "slab_gap_eV": 4.196, "highest_filled_state_shares": {"O": 0.95, "Si": 0.0, "Hf": 0.05, "Zr": 0.0, "La": 0.0}, "lowest_empty_state_shares": {"O": 0.41, "Si": 0.01, "Hf": 0.16, "Zr": 0.28, "La": 0.13}, "threshold_shift_V": -0.749, "largest_force_left_eV_per_angstrom": 0.095, "dopants": {"La": {"effective_coordination_number": 4.38, "oxygen_bond_angstrom": 2.359, "share_of_its_oxygens_on_Si": 0.33, "share_of_its_oxygens_on_Hf": 0.56}, "Zr": {"effective_coordination_number": 5.26, "oxygen_bond_angstrom": 2.079, "share_of_its_oxygens_on_Si": 0.37, "share_of_its_oxygens_on_Hf": 0.53}}, "Si_O_Si_bridges": 43, "oxygens_on_one_Si": 10, "O_O_bonds": 0}, "structure_from_the_learned_potentials": {"cell_angstrom": [10.5, 10.5, 29.0], "elements": "O O O O Si O O Si O Si O Si O O O O O Si Si O O Si Si Si O Si O O O Si O O O Si Si O O O Si O Si O O Si O Si O O Si O O O O O Si O O O O O O Si O Si Si O O O Si O O Si O O Hf O O O O O Hf O Hf Hf O O O Hf Hf O Hf Hf O O Hf Hf O O O O O O O O O Hf O O Hf Hf O O O O O O O Hf O O O Hf Hf Hf O Hf Hf O O O Hf O O O Hf O O O Hf O Hf O Hf O O O O Zr O Zr O O O La Zr O La La La O O O Zr O O O", "tags": "1110101011001110101010100111111101010000011100000000000110011100111100011122121222121121222221111111221212212122121121211121112222122112211121221111111111111111111111", "positions_angstrom": [[5.133, 6.596, 10.013], [9.116, 5.952, 9.041], [7.312, 1.108, 14.05], [5.884, 2.443, 5.526], [0.655, 1.994, 11.608], [0.564, 1.267, 5.441], [5.402, 3.006, 14.188], [8.22, 1.629, 8.326], [7.962, 4.868, 11.128], [4.63, 5.043, 10.276], [4.979, 0.571, 7.291], [3.121, 4.092, 7.709], [8.077, 9.323, 15.162], [0.972, 9.533, 9.733], [1.196, 8.409, 12.106], [8.508, 2.124, 5.286], [0.401, 0.388, 11.912], [9.2, 8.319, 5.903], [1.687, 8.249, 9.027], [8.0, 7.351, 5.297], [5.344, 0.503, 10.011], [5.835, 0.018, 8.544], [8.645, 6.198, 10.562], [1.862, 1.843, 8.803], [3.276, 1.653, 5.657], [4.629, 7.76, 9.016], [8.112, 2.318, 9.825], [3.442, 4.804, 9.164], [1.508, 5.856, 12.391], [0.798, 6.948, 11.503], [7.047, 2.748, 12.111], [1.132, 6.965, 9.894], [7.012, 6.582, 7.574], [7.26, 3.444, 10.688], [3.934, 6.487, 6.196], [3.239, 8.428, 9.503], [9.583, 1.3, 7.523], [5.411, 6.386, 5.501], [4.66, 1.943, 6.476], [0.157, 7.94, 5.254], [6.974, 6.236, 5.973], [2.981, 10.198, 11.37], [3.206, 1.786, 9.725], [6.894, 2.641, 13.68], [1.915, 0.639, 7.712], [9.534, 1.0, 5.919], [1.792, 3.168, 7.841], [2.84, 7.321, 5.337], [8.152, 7.243, 8.534], [7.395, 0.229, 8.138], [2.162, 9.77, 5.451], [4.149, 7.168, 7.637], [7.429, 4.682, 5.655], [3.195, 5.057, 6.421], [1.643, 8.293, 5.834], [6.328, 7.955, 13.554], [5.834, 3.937, 10.053], [9.048, 9.944, 5.652], [7.467, 2.858, 7.568], [7.76, 7.568, 10.09], [2.099, 2.264, 12.312], [7.16, 0.139, 15.365], [4.41, 3.12, 7.565], [1.981, 0.748, 6.066], [3.987, 0.927, 10.841], [0.708, 2.029, 9.945], [5.73, 8.894, 8.687], [4.583, 1.349, 12.278], [7.337, 3.072, 5.96], [9.196, 7.953, 7.506], [1.437, 8.235, 7.431], [1.371, 9.791, 11.293], [0.956, 8.994, 17.404], [2.027, 6.102, 16.191], [2.24, 0.597, 23.318], [0.488, 6.996, 23.742], [4.488, 6.109, 19.865], [2.244, 9.844, 21.734], [8.798, 8.784, 17.933], [5.741, 9.851, 21.73], [9.24, 0.598, 23.316], [5.741, 7.324, 21.931], [9.201, 9.759, 19.654], [5.74, 0.601, 23.315], [10.452, 0.62, 15.135], [7.54, 0.487, 19.753], [5.74, 2.074, 21.925], [7.672, 1.882, 18.343], [7.492, 8.438, 22.214], [7.491, 4.556, 23.687], [5.74, 5.85, 23.319], [0.492, 3.183, 22.216], [3.992, 4.555, 23.691], [4.529, 4.992, 17.578], [7.629, 7.148, 18.115], [0.817, 2.334, 18.386], [3.499, 7.554, 14.097], [5.971, 8.242, 18.044], [10.053, 2.832, 12.387], [5.597, 10.304, 15.594], [0.491, 4.553, 23.687], [9.241, 7.319, 21.921], [0.48, 8.877, 20.087], [7.494, 6.998, 23.741], [7.535, 8.465, 20.087], [7.492, 3.188, 22.213], [2.241, 7.316, 21.928], [1.945, 4.253, 18.358], [3.99, 8.436, 22.218], [9.109, 4.513, 19.573], [7.491, 9.806, 23.689], [0.489, 9.803, 23.685], [7.488, 3.257, 20.061], [2.241, 2.066, 21.926], [3.498, 9.298, 17.384], [4.001, 8.989, 20.055], [3.989, 6.996, 23.746], [5.613, 4.48, 19.47], [9.242, 2.07, 21.927], [7.933, 0.9, 16.578], [2.321, 0.889, 18.419], [2.735, 5.364, 19.837], [3.99, 3.187, 22.216], [2.77, 4.206, 16.483], [6.429, 3.359, 17.748], [2.247, 9.332, 19.085], [2.24, 5.847, 23.32], [5.74, 4.602, 21.732], [3.99, 1.746, 23.742], [3.992, 9.805, 23.691], [4.011, 0.647, 16.85], [7.49, 1.748, 23.74], [9.238, 9.847, 21.731], [3.957, 3.546, 20.104], [5.843, 9.659, 19.517], [9.242, 4.596, 21.73], [0.491, 1.745, 23.745], [0.312, 3.379, 20.107], [0.653, 7.009, 17.294], [2.111, 7.096, 18.817], [9.24, 5.849, 23.313], [9.934, 0.73, 18.438], [0.492, 8.433, 22.213], [2.243, 4.595, 21.735], [3.257, 0.548, 14.818], [9.981, 7.678, 15.746], [7.706, 3.685, 14.675], [5.901, 4.218, 15.998], [9.674, 6.098, 18.367], [9.848, 9.733, 16.326], [9.267, 3.199, 18.041], [9.667, 6.729, 11.708], [4.178, 5.024, 11.836], [10.153, 2.714, 14.661], [3.451, 2.224, 13.821], [5.508, 0.719, 18.236], [4.307, 7.269, 16.622], [4.625, 9.37, 13.411], [8.081, 7.116, 14.304], [7.343, 5.697, 19.424], [1.18, 2.842, 16.488], [6.965, 6.162, 16.387], [3.194, 5.691, 13.465], [2.386, 3.945, 14.391], [4.455, 5.303, 15.133], [4.096, 2.662, 16.276]]}, "structure_after_r2SCAN": {"cell_angstrom": [10.5, 10.5, 29.0], "elements": "O O O O Si O O Si O Si O Si O O O O O Si Si O O Si Si Si O Si O O O Si O O O Si Si O O O Si O Si O O Si O Si O O Si O O O O O Si O O O O O O Si O Si Si O O O Si O O Si O O Hf O O O O O Hf O Hf Hf O O O Hf Hf O Hf Hf O O Hf Hf O O O O O O O O O Hf O O Hf Hf O O O O O O O Hf O O O Hf Hf Hf O Hf Hf O O O Hf O O O Hf O O O Hf O Hf O Hf O O O O Zr O Zr O O O La Zr O La La La O O O Zr O O O", "tags": "1110101011001110101010100111111101010000011100000000000110011100111100011122121222121121222221111111221212212122121121211121112222122112211121221111111111111111111111", "positions_angstrom": [[5.158, 6.593, 9.994], [9.105, 5.934, 9.022], [7.397, 0.989, 13.876], [5.884, 2.443, 5.526], [0.672, 1.978, 11.594], [0.564, 1.267, 5.441], [5.515, 2.901, 14.114], [8.22, 1.629, 8.326], [7.968, 4.878, 11.132], [4.649, 5.04, 10.253], [4.979, 0.571, 7.291], [3.121, 4.092, 7.709], [8.246, 9.223, 14.965], [0.969, 9.522, 9.716], [1.195, 8.402, 12.084], [8.508, 2.124, 5.286], [0.366, 0.377, 11.87], [9.2, 8.319, 5.903], [1.692, 8.243, 9.023], [8.0, 7.351, 5.297], [5.326, 0.493, 9.994], [5.835, 0.018, 8.544], [8.657, 6.194, 10.546], [1.862, 1.843, 8.803], [3.276, 1.653, 5.657], [4.638, 7.757, 9.009], [8.162, 2.347, 9.797], [3.452, 4.812, 9.15], [1.526, 5.838, 12.355], [0.819, 6.938, 11.481], [7.058, 2.695, 12.008], [1.128, 6.954, 9.87], [7.012, 6.582, 7.574], [7.282, 3.461, 10.64], [3.934, 6.487, 6.196], [3.246, 8.413, 9.505], [9.583, 1.3, 7.523], [5.411, 6.386, 5.501], [4.66, 1.943, 6.476], [0.157, 7.94, 5.254], [6.974, 6.236, 5.973], [2.966, 10.202, 11.329], [3.218, 1.808, 9.698], [6.986, 2.534, 13.571], [1.915, 0.639, 7.712], [9.534, 1.0, 5.919], [1.792, 3.168, 7.841], [2.84, 7.321, 5.337], [8.152, 7.243, 8.534], [7.395, 0.229, 8.138], [2.162, 9.77, 5.451], [4.149, 7.168, 7.637], [7.429, 4.682, 5.655], [3.195, 5.057, 6.421], [1.643, 8.293, 5.834], [6.424, 7.87, 13.42], [5.866, 3.958, 9.991], [9.048, 9.944, 5.652], [7.467, 2.858, 7.568], [7.784, 7.576, 10.09], [2.129, 2.184, 12.279], [7.306, 0.015, 15.194], [4.41, 3.12, 7.565], [1.981, 0.748, 6.066], [3.969, 0.933, 10.816], [0.711, 2.02, 9.932], [5.737, 8.892, 8.68], [4.624, 1.337, 12.222], [7.337, 3.072, 5.96], [9.196, 7.953, 7.506], [1.437, 8.235, 7.431], [1.361, 9.791, 11.277], [1.138, 8.893, 17.177], [2.182, 6.017, 15.933], [2.441, 0.472, 23.093], [0.688, 6.87, 23.517], [4.694, 6.014, 19.685], [2.444, 9.718, 21.508], [9.013, 8.651, 17.71], [5.942, 9.726, 21.505], [9.44, 0.473, 23.091], [5.941, 7.198, 21.706], [9.397, 9.634, 19.428], [5.941, 0.475, 23.089], [10.612, 0.54, 14.962], [7.736, 0.352, 19.536], [5.941, 1.948, 21.699], [7.831, 1.77, 18.153], [7.692, 8.312, 21.989], [7.692, 4.43, 23.462], [5.941, 5.725, 23.094], [0.692, 3.058, 21.991], [4.192, 4.429, 23.465], [4.674, 4.902, 17.419], [7.835, 7.035, 17.932], [0.989, 2.198, 18.202], [3.605, 7.54, 14.008], [6.192, 8.147, 17.825], [10.089, 2.855, 12.354], [5.754, 10.167, 15.455], [0.691, 4.428, 23.462], [9.442, 7.194, 21.696], [0.665, 8.729, 19.865], [7.694, 6.872, 23.516], [7.743, 8.33, 19.859], [7.692, 3.062, 21.988], [2.441, 7.191, 21.703], [2.065, 4.19, 18.186], [4.19, 8.31, 21.993], [9.306, 4.391, 19.345], [7.691, 9.68, 23.464], [0.69, 9.677, 23.459], [7.692, 3.132, 19.843], [2.441, 1.941, 21.701], [3.682, 9.194, 17.215], [4.202, 8.856, 19.844], [4.189, 6.871, 23.521], [5.803, 4.382, 19.281], [9.442, 1.944, 21.701], [8.099, 0.789, 16.382], [2.504, 0.769, 18.24], [2.937, 5.288, 19.636], [4.19, 3.061, 21.99], [2.917, 4.132, 16.352], [6.579, 3.248, 17.557], [2.441, 9.193, 18.895], [2.441, 5.721, 23.094], [5.94, 4.476, 21.507], [4.19, 1.621, 23.517], [4.192, 9.679, 23.466], [4.15, 0.562, 16.721], [7.69, 1.622, 23.514], [9.439, 9.721, 21.506], [4.141, 3.446, 19.876], [6.036, 9.543, 19.305], [9.442, 4.471, 21.505], [0.691, 1.619, 23.52], [0.482, 3.227, 19.9], [0.832, 6.915, 17.073], [2.338, 7.005, 18.568], [9.441, 5.724, 23.088], [10.118, 0.611, 18.226], [0.692, 8.307, 21.988], [2.443, 4.47, 21.51], [3.4, 0.444, 14.71], [10.144, 7.529, 15.522], [7.828, 3.572, 14.538], [6.054, 4.156, 15.845], [9.863, 5.986, 18.155], [10.035, 9.616, 16.104], [9.443, 3.084, 17.804], [9.683, 6.718, 11.692], [4.196, 4.994, 11.801], [10.229, 2.662, 14.634], [3.533, 2.163, 13.783], [5.686, 0.622, 18.064], [4.506, 7.204, 16.447], [4.744, 9.323, 13.279], [8.214, 7.019, 14.11], [7.546, 5.572, 19.219], [1.363, 2.721, 16.331], [7.137, 6.037, 16.215], [3.216, 5.678, 13.442], [2.482, 3.886, 14.29], [4.594, 5.214, 14.972], [4.189, 2.562, 16.125]]}, "run_times": ["melt and quench of 2 cells with the learned potential PET-MAD, 64 runs (166 atoms): 2,901 to 5,282 s each on 4 vCPUs (AMD EPYC, Intel Xeon).", "r²SCAN relaxation, 128 runs (166 atoms): 140 to 1,942 s each on 16 vCPUs (AMD EPYC, Intel Xeon).", "HSE06 single point, 4 runs (166 atoms): 425 to 568 s each on 16 vCPUs (AMD EPYC)."]}